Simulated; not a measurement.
{"subject": "Diffusion of one S adatom on Ru(0001)", "series": ["Adatoms on Ru(0001), in which the adatom changes", "S adatoms on metals' close-packed faces, in which the substrate's metal changes"], "substrate": "The cell has Ru₆₄ and one adatom, in 10.79 × 10.79 Å at 60°, and is 21.9 Å high. It was cut from the hcp crystal (a = 2.697 Å in r²SCAN+rVV10, and r²SCAN+rVV10's c/a of 1.577), with close-packed rows along x, and its lowest 32 atoms are held. The clean slab was relaxed in each semilocal method, also from one random shake, which found nothing lower by over 0.02 eV. No other reconstruction was tried, whatever the real face does.", "method": {"r²SCAN+rVV10": "Plane-wave PAW in the DFT code, with a cutoff of 450 eV (the middle of a smooth one), 3 × 3 k-points centred on Γ, Gaussian smearing of 0.15 eV extrapolated to zero, and a dipole correction. Sites and saddles were run without spin, unless a test of each found a lower magnetic state. Each site and saddle is converged to 0.03 eV/Å on DFT's own forces, and each saddle's DFT curvature along its path is negative or nearly zero, unless a doubt says otherwise. Forces had an SCF tolerance of 1e-6 eV an atom, which is looser than the default. Each energy had the default, and the program's search for lower electronic states.", "PBEsol": "Converged in the same way at its own lattice constant (-0.2%), with a cutoff of 420 eV. Its points began at r²SCAN+rVV10's, and it had no search of its own for other sites or paths.", "RPBE": "Converged in the same way at its own lattice constant (+1.4%), with a cutoff of 420 eV. Its points began at r²SCAN+rVV10's, and it had no search of its own for other sites or paths.", "search": "The learned potential PET-MAD-S v1.6.0, corrected to this case's 13 r²SCAN+rVV10 points, proposed the structures. From 6 unlike places it found 2 sites and traced 2 paths between sites. Exchange with the surface's atoms isn't covered. Every energy here is DFT's, but which sites a saddle joins, and the stability of each point in other directions, rest on that corrected potential.", "left_out": "The energies have no zero-point or thermal part, and no spin–orbit coupling. The cell is neutral, and the surface has no defects but those named."}, "known_errors": ["Against 87 measured barriers on flat faces, mostly of metals, r²SCAN+rVV10's median error is 26% (0.08 eV), more often too high than too low, which misses our mark of 20%. Between cases that share an adatom or a substrate and differ by over 0.1 eV, it has the right order in 169 of 186 pairs, with a mean error of 47% of the mean difference. The measurements have errors too, and those of different laboratories sometimes differ severalfold. On the 67 that all three have, the median errors are 25% in r²SCAN+rVV10, 26% in PBEsol and 19% in RPBE.", "Against 26 measured adsorption energies of metal atoms, nearly all on metals, r²SCAN+rVV10's median error is 26% (0.53 eV; always guessing the measured median gives 15%), and it binds too strongly in 21. That misses our mark of 10%.", "A harder search from other starts, begun on another potential, was made for 24 random cases of this sort. It changed none of 31 barriers by over 0.03 eV, and 2 more had a value in only one of the searches. Rearranged structures are only met by chance, and it met one over 0.1 eV below the usual search's lowest in 1 of those cases. In one its lowest site was 1.6 eV (20%) higher.", "In 15 random cases on flat metals, two more layers with a finer k-mesh and more vacuum changed barriers by a mean of 0.01 eV (2% of their mean size) and at most 0.03 eV, and adsorption energies by a mean of 0.04 eV (1% or less of their mean size) and at most 0.14 eV. In 1 case the larger cell gave no barrier. In one more the two cells' lowest sites were unlike structures, 2.8 eV apart.", "In 11 random cases on flat metals, a wider cell changed barriers by a mean of 0.01 eV (3% of their mean size) and at most 0.07 eV, and adsorption energies by a mean of 0.04 eV (1% of their mean size) and at most 0.11 eV. In one more the two cells' lowest sites were unlike structures, 1.1 eV apart."], "meanings": "An adsorption energy is from the clean slab and the free atom, and is negative where the atom binds. A barrier for hopping is the highest saddle on the lowest route that was found from the adatom's lowest site to a copy of it, less that site's energy. A structure counts as rearranged, and not as a site, if an atom of the slab has left its place, or if the adatom lies over 2 Å below where it would touch the slab from above (by covalent radii).", "doubts": ["Some of these results are doubtful; see the notes after them."], "energies_eV": {"barrier for hopping, in the easiest direction": {"r²SCAN+rVV10": 0.508, "PBEsol": 0.506, "RPBE": 0.464}, "adsorption energy": {"r²SCAN+rVV10": -6.033, "PBEsol": -6.299, "RPBE": -5.306}}, "agreement_between_methods": ["The barrier for hopping spans 0.044 eV among these 3 methods, or 9% of their mean size.", "The adsorption energy spans 0.993 eV among these 3 methods, or 17% of their mean size.", "They agree on the sign of each energy that more than one of them gives."], "rates_per_second": {"about": "At 25, 100, 250 and 400 °C, for crossing one copy of that saddle from the site that its barrier counts from, by transition-state theory with no tunnelling or recrossing. Every method takes r²SCAN+rVV10's prefactors, which treat the adatom alone, on a held slab, as a quantum harmonic oscillator. The prefactors haven't been checked against measurements, and an error of 0.1 eV in a barrier changes a rate 49-fold at 25 °C and 5.6-fold at 400 °C.", "hopping, in the easiest direction": {"prefactor": "6.4e12, 6.4e12, 6.3e12, 6.3e12 (from vibrations of 7.1, 7.1 and 10.0 THz at the site, and 7.7 and 10.5 THz across the saddle)", "r²SCAN+rVV10": "1.7e4, 8.8e5, 8.0e7, 9.9e8", "PBEsol": "1.8e4, 9.3e5, 8.4e7, 1.0e9", "RPBE": "9.2e4, 3.4e6, 2.1e8, 2.1e9", "fastest_over_slowest": "5.5, 3.9, 2.7, 2.1"}}, "routes_in_r²SCAN+rVV10": {"barrier for hopping, in the easiest direction": "Routes of this height span the whole plane. On the corrected potential one of them has 2 moves, of 1.6 and 1.6 Å, and advances by (2.7, 0.0) Å."}, "sites_and_saddles_in_r²SCAN+rVV10": {"lowest site": {"place": "an hcp hollow (above an atom of the second layer)", "nearest_neighbours_A": "3 Ru at 2.30", "height_over_the_clean_slab's_outermost_atom_A": 1.66, "most_displaced_atom_of_the_slab": "Ru, by 0.12 Å", "adatom's_Bader_charge_e": -0.5, "adatom's_Hirshfeld_moment_muB": 0.0, "change_in_the_work_function_eV": 0.03, "atoms_around_the_adatom_A": "S 0.00 0.00 0.00; Ru -1.44 -0.83 -1.59; Ru 0.00 1.66 -1.59; Ru 1.44 -0.83 -1.59; Ru 0.00 -3.15 -1.66; Ru -2.73 1.58 -1.66; Ru 2.73 1.58 -1.66; Ru 0.00 0.00 -3.74"}, "saddle of the hop": {"energy_over_the_lowest_site_eV": 0.508, "place": "a bridge", "nearest_neighbours_A": "2 Ru at 2.26", "height_over_the_clean_slab's_outermost_atom_A": 1.79, "most_displaced_atom_of_the_slab": "Ru, by 0.08 Å", "adatom's_Bader_charge_e": -0.5, "adatom's_Hirshfeld_moment_muB": 0.0, "change_in_the_work_function_eV": 0.05, "adatom's_rough_share_of_the_motion_along_the_path": 0.89, "atoms_around_the_adatom_A": "S 0.00 0.00 0.00; Ru -0.72 1.22 -1.76; Ru 0.70 -1.23 -1.76; Ru 1.96 1.13 -1.76; Ru -2.06 -1.19 -1.74; Ru -0.71 -0.41 -3.86; Ru 3.36 -1.20 -1.79; Ru 0.64 3.51 -1.79; Ru -0.72 -3.55 -1.80; Ru -3.43 1.15 -1.80"}, "other site 1": {"energy_over_the_lowest_site_eV": 0.122, "place": "an fcc hollow (above no atom of the second layer)", "nearest_neighbours_A": "3 Ru at 2.32", "height_over_the_clean_slab's_outermost_atom_A": 1.78, "most_displaced_atom_of_the_slab": "Ru, by 0.05 Å", "adatom's_Bader_charge_e": -0.49, "adatom's_Hirshfeld_moment_muB": 0.0, "change_in_the_work_function_eV": 0.07, "atoms_around_the_adatom_A": "S 0.00 0.00 0.00; Ru -1.34 0.77 -1.73; Ru 0.00 -1.55 -1.73; Ru 1.34 0.77 -1.73; Ru -2.73 -1.58 -1.78; Ru 0.00 3.15 -1.78; Ru 2.73 -1.58 -1.78; Ru -1.35 -0.78 -3.84; Ru 1.35 -0.78 -3.84; Ru 0.00 1.56 -3.84"}}, "clean_surface": {"work_function_eV": {"r²SCAN+rVV10": 5.15, "PBEsol": 5.18, "RPBE": 4.85}, "top_layer's_d_band_centre_from_the_Fermi_level_eV": {"r²SCAN+rVV10": {"Ru": -1.57}}}, "free_atom": {"moment_muB": {"r²SCAN+rVV10": 2.0, "PBEsol": 2.0, "RPBE": 2.0}}, "notes_on_the_results": {"doubts": ["For the saddle of the hop, the program warned in r²SCAN+rVV10 that it couldn't rule out a lower magnetic state."]}, "run_times": ["r²SCAN+rVV10 relaxation of a bulk metal in the DFT code (2 atoms): 12 s on 8 vCPUs (AMD EPYC).", "r²SCAN+rVV10 relaxation of a clean slab (64 atoms): 898 s on 16 vCPUs (AMD EPYC).", "search for sites and paths on the learned potential PET-MAD-S v1.6.0 (65 atoms): 106 s on 8 vCPUs (AMD EPYC).", "r²SCAN+rVV10 single points that steer the search in the DFT code (65 atoms): 176 s on 16 vCPUs (Intel Xeon 6975P-C).", "search for sites and paths on the learned potential PET-MAD-S v1.6.0, corrected to the DFT points so far, 2 runs (65 atoms): 99 to 182 s each on 8 vCPUs (AMD EPYC).", "r²SCAN+rVV10 points that settle a minimum, and its search for lower states, in the DFT code, 2 runs (65 atoms): 918 to 1,495 s each on 16 vCPUs (AMD EPYC, Intel Xeon 6975P-C).", "r²SCAN+rVV10 points that settle a saddle, and its search for lower states, in the DFT code (65 atoms): 2,167 s on 16 vCPUs (Intel Xeon).", "r²SCAN+rVV10 single point of a clean slab, with the search for lower states, in the DFT code (64 atoms): 752 s on 16 vCPUs (AMD EPYC).", "r²SCAN+rVV10 states of a free atom in the DFT code (1 atoms): 236 s on 8 vCPUs (AMD EPYC).", "r²SCAN+rVV10 single points for the adatom's vibrations in the DFT code, 2 runs (65 atoms): 162 to 275 s each on 16 vCPUs (AMD EPYC, AMD EPYC 9755).", "PBEsol relaxation of a bulk metal in the DFT code (2 atoms): 8 s on 8 vCPUs (AMD EPYC).", "PBEsol relaxation of a clean slab, 2 runs (64 atoms): 13 to 207 s each on 16 vCPUs (AMD EPYC).", "PBEsol single point of a clean slab, with the search for lower states, in the DFT code (64 atoms): 151 s on 16 vCPUs (AMD EPYC).", "PBEsol states of a free atom in the DFT code (1 atoms): 37 s on 8 vCPUs (AMD EPYC).", "PBEsol points that settle a minimum, and its search for lower states, in the DFT code, 2 runs (65 atoms): 248 to 296 s each on 16 vCPUs (AMD EPYC, AMD EPYC 9755).", "PBEsol points that settle a saddle, and its search for lower states, in the DFT code (65 atoms): 284 s on 16 vCPUs (Intel Xeon 6975P-C).", "RPBE relaxation of a bulk metal in the DFT code (2 atoms): 8 s on 8 vCPUs (AMD EPYC).", "RPBE relaxation of a clean slab, 2 runs (64 atoms): 14 to 187 s each on 16 vCPUs (AMD EPYC).", "RPBE single point of a clean slab, with the search for lower states, in the DFT code (64 atoms): 196 s on 16 vCPUs (AMD EPYC).", "RPBE states of a free atom in the DFT code (1 atoms): 31 s on 8 vCPUs (AMD EPYC).", "RPBE points that settle a minimum, and its search for lower states, in the DFT code, 2 runs (65 atoms): 275 to 293 s each on 16 vCPUs (AMD EPYC, Intel Xeon 6975P-C).", "RPBE points that settle a saddle, and its search for lower states, in the DFT code (65 atoms): 355 s on 16 vCPUs (Intel Xeon)."]}